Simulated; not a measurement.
{"formula": "Ba2LuTaO6", "space_group": "Fm-3m", "property": "band gap under pressure", "method": {"name": "r²SCAN, from cells of slightly less and more volume with the shape and atoms relaxed, at 0 K", "program": "dft", "known_error": "In our tests of r²SCAN on nine mostly stiff crystals without moments, the gap's dE/d ln V was on average 1.0 eV from the measured one and its dE/dP 7 meV per GPa, though a soft crystal's error per GPa can be many times that."}, "notes": ["The slopes leave out spin–orbit coupling, which can change them.", "The remaining notes are on the crystal's structure and ground state.", "In a wide-gap oxide of Ti, V, Nb, Ta, Mo or W, the gap in r²SCAN is typically 0 to 15% below the measured edge of absorption, by our tests.", "With spin–orbit coupling a gap in r²SCAN is usually too narrow, so it needn't be nearer the real one than the gap without."], "caution": "Some of these results are doubtful; see the notes after them.", "structure": {"cell": {"a": 8.385}, "sites": [["Ba", "8c", 0.25, 0.25, 0.25], ["Lu", "4a", 0, 0, 0], ["Ta", "4b", 0.5, 0.5, 0.5], ["O", "24e", 0.2621, 0, 0]], "relaxed_in": "r²SCAN", "starting_structure": "a calculated one from the Materials Project"}, "values": {"gap_slope_with_pressure_meV_per_GPa": null, "gap_slope_with_log_volume_eV": null, "least_direct_gap_slope_with_log_volume_eV": null, "hydrostatic_bulk_modulus_GPa": 157}, "ground_state": {"method": "r²SCAN", "program": "dft", "energy_above_hull_meV_per_atom": 0, "band_gap_eV": 3.96, "band_gap_with_spin_orbit_eV": 3.73, "magnetic_order": "none"}, "notes_on_the_results": {"notes": ["With 2% less and more volume (steps of 0.02 in ln V), and the shape and atoms relaxed, the pressure changes by +3.28 and −3.00 GPa, which is a bulk modulus of 157 GPa.", "The r²SCAN gap changes by −35 meV when squeezed and by +18 meV when stretched. Those make no single slope. The squeezed side alone gives a dE/d ln V of 1.73 eV and the stretched side 0.89, and neither counts as a result.", "The least direct gap changes by −37 meV when squeezed and by +18 meV when stretched. Those make no single slope. The squeezed side alone gives a dE/d ln V of 1.84 eV and the stretched side 0.89, and neither counts as a result."]}, "run_times": {"this_property": ["r²SCAN relaxation in a fixed cell, 3 runs (10 atoms, 7×7×7 k-mesh): from 10 s (2 steps) to 13 s (3 steps) on 4 vCPUs (AMD EPYC), summing to 35 s.", "r²SCAN single point with band energies, 3 runs (10 atoms, 4×4×4 k-mesh, bands at 23 k-points): 8 to 9 s each on 4 vCPUs (AMD EPYC), summing to 26 s.", "Together these used 4.1 vCPU-minutes."]}}